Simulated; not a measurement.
{"formula": "Y2RhAl4Ge2", "space_group": "I4/mmm", "property": "orbital make-up of the electronic states", "method": {"name": "r²SCAN, with Löwdin's projections of the states", "program": "our DFT code", "known_error": "In our tests on 61 crystals, our DFT code and VASP agreed within 0.05 eV on a centre and 1 point on a share nine times in ten, but another choice of orbitals often changes a share by 10 to 60% of itself, and typically moves a centre by 0.1 eV, or by 0.3 for an early metal's d and 0.7 for a metal's p."}, "notes": ["Our DFT code projects the states on free atoms' orbitals, made orthogonal by Löwdin's method, and our own script averages over energy, so counts and shares are approximate.", "A shell's centre is the mean energy of the middle 80% of its filled states, over all its element's atoms, and its marks are the means around their 10% and 90% points. Its count includes its share of the bonds, so a formally empty shell has one too.", "Energies are from the Fermi level, and states are counted down to −12 eV, or −17 for Y 4d, Al 3p, Ge 4s and Ge 4p. A shell may have gaps between its marks, so its centre is a mean and needn't be a level. Weight in a distant band can pull a mark far out, and the centre too.", "Densities of states are of both spins, and are converged to about 5%, except beside narrow peaks and in dips. Those at the Fermi level are averaged over about 0.1 eV, so beside a steep edge they take in its tail.", "The rest of the states lies in shells that aren't named, such as most elements' outer s, or in no orbital, as between the atoms. Most metals' empty p shells aren't projected on, so their neighbours' counts and shares take in part of that weight.", "The d shell of Y is wide enough to take in part of the neighbours' states, so its weight in the filled states and at the Fermi level can be too high."], "values": {"filled_shells": {"Y 4d": {"electrons_per_atom": 2.2, "centre_eV": -2.56, "lower_mark_eV": -7.2, "upper_mark_eV": -0.4}, "Rh 4d": {"electrons_per_atom": 8.5, "centre_eV": -3.75, "lower_mark_eV": -5.5, "upper_mark_eV": -2.1}, "Al 3p": {"electrons_per_atom": 2.0, "centre_eV": -4.07, "lower_mark_eV": -8.9, "upper_mark_eV": -1.0}, "Ge 4s": {"electrons_per_atom": 1.3, "centre_eV": -8.89, "lower_mark_eV": -10.4, "upper_mark_eV": -5.2}, "Ge 4p": {"electrons_per_atom": 3.0, "centre_eV": -3.01, "lower_mark_eV": -5.9, "upper_mark_eV": -1.3}}, "states_at_the_fermi_level_per_eV_per_atom": 0.22, "mean_states_per_eV_per_atom_in_ranges_from_the_fermi_level": {"−1.5 to 0 eV": 0.3, "−0.3 to 0 eV": 0.27, "0 to 0.3 eV": 0.24, "0 to 1.5 eV": 0.31}, "shares_at_the_fermi_level_percent": {"Y 4d": 50, "Al 3p": 22, "Ge 4p": 11, "Rh 4d": 7, "Ge 4s": 1, "the rest": 9}, "states_at_the_fermi_level_per_eV_per_atom_of_its_element": {"Y 4d": 0.49, "Rh 4d": 0.14, "Al 3p": 0.11, "Ge 4s": 0.006, "Ge 4p": 0.11}}, "structure": {"cell": {"a": 4.188, "c": 19.566}, "sites": [["Y", "4e", 0, 0, 0.1848], ["Rh", "2a", 0, 0, 0], ["Al", "8g", 0, 0.5, 0.0683], ["Ge", "4e", 0, 0, 0.3366]], "relaxed_in": "r²SCAN", "starting_structure": "a calculated one, made by putting other elements into a structure from the Materials Project or the Crystallography Open Database and relaxing it with the learned potential PET-OMat"}, "ground_state": {"method": "r²SCAN", "program": "our DFT code", "energy_above_hull_meV_per_atom": 0, "magnetic_order": "none"}, "notes_on_the_results": {"notes": ["Within 1.5 eV of the Fermi level the density of states, per eV and atom and averaged over about 0.1 eV, is highest (0.45) at the upper end of that range. Within 1.5 eV of the Fermi level it is lowest (0.21) at +0.05 eV."]}, "run_times": {"this_property": ["Our DFT code, r²SCAN single point with density of states (9 atoms, 9×9×9 k-mesh, 16×16×16 k-mesh for the density of states): 21 s on 16 vCPUs (AMD EPYC)."]}}